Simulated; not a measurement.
{"property": "capture of carriers at a defect's level", "host": "monoclinic HfO₂", "formula": "HfO2", "space_group": "P2_1/c", "defect": "La on a site of Hf next to an interstitial Li", "symbol": "La_Hf–Li_i", "level": "(0/-1)", "series": ["Capture at the levels of La_Hf–Li_i in monoclinic HfO₂", "Capture at the (0/-1) level of La_Hf in monoclinic HfO₂, alone and with a neighbouring defect", "Capture at the (0/-1) level of Li_i in monoclinic HfO₂, alone and with a neighbouring defect"], "method": "Every value is calculated by DFT, and not measured, in our plane-wave PAW DFT code. Each is under its method's name: the screened hybrid HSE06; DD-r²SCAN, which is r²SCAN with a share of 1/ε∞ = 0.22 of unscreened exact exchange; the middle-range hybrid HISS; or plain r²SCAN, whose gap is too narrow. The cell has 144 sites, on r²SCAN's lattice, with one mean-value k-point and smooth cutoffs centred on 510 eV (HSE06 and HISS) and 540 eV (DD-r²SCAN and r²SCAN). Each charge's start came from a search of many sites, shapes and spins in r²SCAN and HSE06, on an earlier build. HSE06 relaxed those starts. To find two states that a downhill path joins, one charge's structure is then given the other charge and relaxed. Each method relaxed both states at those spins, and followed each along the line through the minima, with closed shells kept unpolarised. Lower electronic states were searched for at both minima's structures, and not at the other points. The points take a looser SCF tolerance than the default, which moved a test's energy by under 0.2 meV. Where the carrier leaves its orbital on the defect, the difference of the two curves is extended as a straight line. Levels have Kumagai and Oba's correction (Phys. Rev. B 89, 195205), and count from that method's own band edges. The ions beyond the cell are added, as a second vibration that a point charge displaces, to the relaxation energies, Huang–Rhys factors, light, barriers and cross-sections. Cross-sections follow Alkauskas, Yan and Van de Walle (Phys. Rev. B 90, 075202), on each method's anharmonic curves. All take HSE06's electron–phonon coupling with the bands within 26 meV of the edge, uncorrected for the cell's charge, and a point charge's Sommerfeld factor at HSE06's harmonic mean mass. That analysis is by our own code. There is no spin–orbit coupling, dispersion term, vibrational entropy or narrowing of the gap by vibrations.", "lab_check": {"result": "This kind missed most of the marks that were set before it was compared with measurements. Only its levels passed. The figures are HSE06's, mostly for Si, Ge and GaN, and no gate oxide or silicon nitride was checked.", "levels": "Passed in HSE06 and DD-r²SCAN, and missed in the other two. 55 of 57 were found, and missed by 0.13 eV on average (10% of the gap), and by up to 0.67. DD-r²SCAN's missed by 0.13, HISS's by 0.18 and r²SCAN's by 0.28. Differences within a host missed by 0.14 eV, which is 90% of their mean size, though those over 0.2 eV had the right sign in 93% of pairs. The only three in oxides (Ga₂O₃ and ZnO) were all about 0.4 eV too shallow (34 to 71% of their depth). HSE06's gaps of GaN and AlN are 8% too narrow, and the other hybrids' 5 to 16% too wide. Oxides' gaps may be further off.", "relaxation_energies": "Missed. 20 were too large by 0.17 eV on average (53% of the measured mean), as an offset and not a factor, and the other hybrids' were larger still. In GaN about 0.07 eV of that comes from how the measured ones are defined. Changes within a host were good to 28%, and those over 0.1 eV had the right sign in 96% of pairs. Ten phonon energies were 37% too low, largely as they leave out the ions beyond the cell.", "light": "Missed. All 16 energies were too low, by 0.45 eV on average (17%; DD-r²SCAN's missed by 12% and HISS's by 11%) and by up to 1.3 in ZnO, though changes over 0.2 eV within a host all had the right sign. Ten widths in GaN were within 11% on average, but their order was unreliable.", "cross_sections": "Missed badly. 30 of 44 got a value. The 16 that release under three times their relaxation energy were off by a median factor of 10, and by up to 10⁵. The other 14 were off by a median factor of about 6,000, and by up to 10¹⁰ or more, nearly all too low, as were all 7 at attractive centres.", "barriers": "Missed. The cross-sections' own had a value for only 11, which missed by 0.02 eV on average, or as much as their size. Of the 16 classical barriers on the curves, 8 were under 0.1 eV, and the rest were 0.12 to 2.3 eV. So a high barrier or a small cross-section here doesn't show that the real capture is slow."}, "known_error": "A random sample, of 69 levels of 25 defects, was repeated in HSE06 in a cell about twice as large, at one k-point. In gaps over 2 eV the levels moved by 0.3% of the gap on average, the relaxation energies by 1.5% of their mean and the barriers by 5% of theirs. In narrower gaps those were 1.3%, 7% and 27%, the last mostly in a few cases. Cross-sections typically moved under twofold, but at worst by over 10⁵ (in Ge). By the later, fuller set of those repeats, about one in nine distances between the minima, and one in seven Huang–Rhys factors, moved by 10% or more. Searching 26 crossings in all coordinates changed their barriers by about 20% of their mean, and lowered 5 by over 0.1 eV. In a small cell, VASP's HSE06 repeated 172 sums of the two relaxation energies to 0.3% of their mean in the wider gaps, and to 0.5% in the narrower. In one more it ended in another electronic state, and was 55% higher. A barrier that rests on an extended curve is rough. Searching 61 defects again, with three times the random moves, found a lower state at 7 of their 183 stable charges (4%).", "definitions": "Q is the mass-weighted distance along the straight line from the higher charge's minimum (x = 0) to the lower's (x = 1). A charge's relaxation energy is its energy at the other's structure above its own minimum. Its phonon energy is from the cell's curvature along Q about that minimum, and its Huang–Rhys factor counts the phonons in its relaxation. A barrier on the curves is the least classical energy at which the two states meet, with the carrier at its band's edge. Tunnelling or a crossing off the line can make a real activation energy far lower, and a repulsive centre's field adds to it. Marcus's is (released − λ)²/4λ, for the mean relaxation energy λ, where the two are within twofold. A capture is inverted if it releases more than the final charge's relaxation energy. Light's energies are vertical ones, between the level and that band's edge. They're given where they lie in the gap and both charges keep the carrier on the defect, and don't show that it glows. A width is at half height, for a Gaussian. It takes one vibration along the line for all those in the cell, and so is narrower than they would give wherever soft and stiff ones both take part. A cross-section is for direct capture by many phonons alone, into one final structure, and is the coefficient over √(3kT/m), with the density-of-states mass. It leaves out capture through excited or hydrogen-like states, other vibrations, Auger capture and light, so a real one can be far larger. The carrier is taken to be in its band, though many oxides trap holes by themselves. A host's atom between the sites, with an empty site beside it, has sometimes just swung aside by about 1 Å, with its bonds whole. A small v is a vacancy.", "notes_with_values_in_HSE06_unless_they_name_another_method": ["In this host HSE06 traps a hole with no defect, about 0.11 eV from its band's edge. So a defect binds one only by as much as its level is deeper than that.", "Some of these results are doubtful; see the notes after them."], "band_gap_eV": {"HSE06": 5.72, "DD-r²SCAN": 6.58, "HISS": 6.58, "r²SCAN": 4.59}, "level_above_valence_band_eV": {"HSE06": 5.6, "DD-r²SCAN": 6.11, "HISS": 6.36, "r²SCAN": 4.75}, "distance_between_the_minima_u½Å": {"HSE06": 2.67, "DD-r²SCAN": 2.84, "HISS": 2.8, "r²SCAN": 2.7}, "longest_move_of_an_atom_Å": {"HSE06": 0.22, "DD-r²SCAN": 0.2, "HISS": 0.19, "r²SCAN": 0.33}, "part_of_each_relaxation_energy_from_ions_beyond_the_cell_eV": 0.28, "states": [{"charge": 0, "net_spin_μB": 0, "structure_in_HSE06": "One Li lies between the sites, with 4 O at 1.80 to 2.00 Å and 4 Hf at 2.51 to 2.82 Å. One La lies on a 7-fold site of Hf, with 7 O at 2.24 to 2.45 Å. Those two atoms are 3.81 Å apart.", "relaxation_energy_eV": {"HSE06": 1.0, "DD-r²SCAN": 1.1, "HISS": 1.12, "r²SCAN": 0.85}, "phonon_energy_meV": {"HSE06": 29, "DD-r²SCAN": 29, "HISS": 30, "r²SCAN": 25}, "Huang_Rhys_factor": {"HSE06": 28.0, "DD-r²SCAN": 32.0, "HISS": 32.0, "r²SCAN": 26.0}}, {"charge": -1, "net_spin_μB": 1, "structure_in_HSE06": "One Li lies between the sites, with 5 O at 1.83 to 2.37 Å and 5 Hf at 2.60 to 2.82 Å. One La lies on a 7-fold site of Hf, with 7 O at 2.24 to 2.48 Å. Those two atoms are 3.91 Å apart.", "relaxation_is_a_rough_one_from_an_extended_curve_in": "HSE06, DD-r²SCAN, HISS and r²SCAN", "relaxation_energy_eV": {"HSE06": 0.77, "DD-r²SCAN": 0.91, "HISS": 0.92, "r²SCAN": 0.69}, "phonon_energy_meV": {"HSE06": 26, "DD-r²SCAN": 27, "HISS": 27, "r²SCAN": 20}, "Huang_Rhys_factor": {"HSE06": 22.0, "DD-r²SCAN": 27.0, "HISS": 27.0, "r²SCAN": 24.0}}], "electron_capture": {"reaction": "La_Hf–Li_i(0) + e⁻ → La_Hf–Li_i(-1)", "centre": "neutral", "energy_released_eV": {"HSE06": 0.11, "DD-r²SCAN": 0.47, "HISS": 0.21, "r²SCAN": -0.16}, "barrier_rests_on_an_extended_curve_in": "HSE06, DD-r²SCAN, HISS and r²SCAN", "barrier_on_the_curves_eV": {"DD-r²SCAN": 0.06}, "Marcus's_barrier_eV": {"HSE06": 0.17, "DD-r²SCAN": 0.07, "HISS": 0.16, "r²SCAN": 0.28}, "absorbed_light_that_frees_the_carrier_eV": {"HSE06": 1.11, "DD-r²SCAN": 1.57, "HISS": 1.33, "r²SCAN": 0.69}, "direct_multiphonon_cross_section_at_300_K_cm²": {"HSE06": 4.9e-16, "DD-r²SCAN": 2.3e-14, "HISS": 6.1e-16, "r²SCAN": 2.4e-18}, "its_range_among_the_hybrids_in_decades": 1.7, "in_HSE06": {"coupling_eV_per_u½Å": 0.09, "coupling_taken_at": "La_Hf–Li_i(-1)", "Sommerfeld_factor_at_300_K": 1.0, "coefficient_at_300_K_cm³_per_s": 4.6e-09, "cross_section_cm²": {"150 K": 4.2e-17, "450 K": 1.5e-15}, "its_activation_energy_near_300_K_eV": 0.08}}, "hole_capture": {"reaction": "La_Hf–Li_i(-1) + h⁺ → La_Hf–Li_i(0)", "centre": "attractive", "energy_released_eV": {"HSE06": 5.6, "DD-r²SCAN": 6.11, "HISS": 6.36, "r²SCAN": 4.75}, "barrier_on_the_curves_eV": {"HSE06": "over 2.5", "DD-r²SCAN": "over 2.5", "HISS": "over 2.5", "r²SCAN": "over 2.5"}, "Marcus's_barrier_eV": {"HSE06": "over 2.5", "DD-r²SCAN": "over 2.5", "HISS": "over 2.5", "r²SCAN": "over 2.5"}, "emitted_light_eV": {"HSE06": 4.61, "DD-r²SCAN": 5.01, "HISS": 5.24, "r²SCAN": 3.9}, "its_width_at_0_K_eV": {"HSE06": 0.51, "DD-r²SCAN": 0.53, "HISS": 0.54, "r²SCAN": 0.49}, "doubts_on_the_cross_section": "In HSE06 the capture releases over three times its relaxation energy, where one vibration gives far too little, and other routes usually take over. An attractive centre often captures much faster through its hydrogen-like states.", "direct_multiphonon_cross_section_at_300_K_cm²": {"HSE06": "under 1e-24", "DD-r²SCAN": "under 1e-24", "HISS": "under 1e-24", "r²SCAN": "under 1e-24"}, "in_HSE06": {"coupling_eV_per_u½Å": 0.0065, "coupling_taken_at": "La_Hf–Li_i(-1)", "Sommerfeld_factor_at_300_K": 15.0}}, "agreement_between_methods": {"the_level_lies": {"in the gap's upper half": "HSE06, DD-r²SCAN and HISS", "outside the gap": "r²SCAN"}, "the_lower_barrier_on_the_curves_is": {"the electron's": "HSE06, DD-r²SCAN, HISS and r²SCAN"}, "the_electron's_capture_is": {"not inverted": "HSE06, DD-r²SCAN, HISS and r²SCAN"}, "the_hole's_capture_is": {"inverted": "HSE06, DD-r²SCAN, HISS and r²SCAN"}, "range_of_λ_among_the_hybrids_as_percent_of_its_mean": 14}, "atoms_in_HSE06": {"orbital_that_takes_the_carrier": "By Löwdin's projections at x = 0.5 and one k-point, which can make like atoms differ, it has 27% on Hf3 (mostly d) and 27% on Hf2 (mostly d), and 15% on the half of the atoms that is furthest from the defect.", "bonds_and_near_distances_that_change_most_Å_from_0_to_-1": ["Hf3–Li1 3.065 → 2.819", "O12–Li1 2.565 → 2.367", "Hf2–Hf3 3.42 → 3.23", "Hf2–Li1 2.815 → 2.678", "Hf1–Li1 2.506 → 2.596", "Hf4–O13 2.160 → 2.076", "Hf2–O7 2.017 → 2.095"], "columns": "atom | place at x = 0, in Å from the defect's middle | move to x = 1, in Å | moments at x = 0 and 1, in μB | Bader charges likewise", "nearest_atoms": ["Li1 | -0.88 -1.48 -0.81 | -0.12 0.01 -0.18 | 0.00 0.04 | 0.87 0.86", "La1 | 0.88 1.48 0.81 | -0.03 -0.01 -0.01 | 0.00 0.01 | 2.19 2.18", "O1 | 0.21 -2.89 -1.12 | -0.02 0.01 0.01 | 0.00 0.01 | -1.42 -1.42", "O2 | -0.29 -0.39 -2.16 | 0.06 0.03 -0.08 | 0.00 0.03 | -1.41 -1.41", "O3 | -0.91 0.18 0.25 | 0.03 -0.09 -0.04 | 0.00 0.02 | -1.39 -1.40", "O4 | -2.52 -2.43 -0.20 | 0.01 -0.03 0.03 | 0.00 0.02 | -1.45 -1.45", "O5 | -0.26 3.27 1.55 | -0.01 -0.01 0.00 | 0.00 0.00 | -1.35 -1.35", "O6 | 1.75 -0.04 2.32 | 0.00 0.00 -0.01 | 0.00 0.00 | -1.40 -1.40", "O7 | 0.13 2.25 -1.30 | -0.01 -0.02 0.00 | 0.00 0.00 | -1.35 -1.35", "O8 | 2.61 2.76 -0.30 | -0.01 -0.01 0.01 | 0.00 0.00 | -1.40 -1.40", "O9 | 2.19 -0.10 -0.50 | 0.01 0.00 0.00 | 0.00 0.00 | -1.39 -1.39", "O10 | 2.16 2.70 2.52 | -0.01 0.00 -0.01 | 0.00 0.00 | -1.40 -1.40", "O11 | -0.25 -2.12 1.51 | -0.01 -0.04 0.05 | 0.00 0.00 | -1.38 -1.38", "Hf1 | -2.06 -1.03 1.35 | 0.01 -0.01 -0.01 | 0.00 0.01 | 2.73 2.73", "O12 | -2.14 -2.54 -2.78 | 0.05 -0.01 -0.01 | 0.00 0.01 | -1.43 -1.44", "Hf2 | -1.57 1.17 -1.47 | -0.07 -0.08 0.00 | 0.00 0.28 | 2.75 2.53", "O13 | -3.24 0.05 -0.44 | -0.08 0.03 0.09 | 0.00 0.04 | -1.41 -1.43", "Hf3 | -3.77 -1.43 -1.84 | 0.08 0.04 0.01 | 0.00 0.30 | 2.76 2.52", "Hf4 | -4.16 1.59 0.76 | 0.01 0.01 0.02 | 0.00 0.03 | 2.77 2.75"]}, "curves_in_HSE06": {"columns": "x | Q in u½Å | the cell's energy in eV above its own minimum, of La_Hf–Li_i(0) | of La_Hf–Li_i(-1). Brackets mark a point that the curve leaves out, as one charge's electrons are changing their state there or before it, and a dash one that wasn't obtained.", "points": ["-1.95 | -5.21 | 2.606 | (2.742)", "-1.43 | -3.83 | 1.401 | (1.571)", "-0.93 | -2.50 | 0.598 | (0.797)", "-0.45 | -1.19 | 0.138 | (0.356)", "0.00 | 0.00 | 0.000 | (0.215)", "0.25 | 0.67 | 0.044 | (0.196)", "0.50 | 1.34 | 0.176 | 0.115", "0.75 | 2.01 | 0.398 | 0.033", "1.00 | 2.67 | 0.713 | 0.000", "1.53 | 4.09 | 1.691 | 0.178", "1.96 | 5.24 | 2.805 | 0.620", "2.41 | 6.44 | 4.296 | 1.415", "2.87 | 7.67 | 6.173 | 2.614"]}, "host_crystal": {"primitive_cell_Å": ["5.1136 0.0000 -0.0068", "0.0000 5.1816 0.0000", "-0.8647 0.0000 5.2237"], "supercell_matrix": [[-1, 2, -1], [1, 2, 1], [2, -1, -1]], "nearest_image_Å": 12.4, "means_over_directions_in_r²SCAN": {"optical_permittivity": 4.55, "static_permittivity": 17.6, "mean_longitudinal_optical_phonon_meV": 83}, "masses_of_one_band_and_valley_in_HSE06": {"electron": {"density_of_states": 1.6, "harmonic_mean": 1.3}, "hole": {"density_of_states": 3.1, "harmonic_mean": 2.7}}}, "notes_on_the_results": {"notes_with_values_in_HSE06_unless_they_name_another_method": ["In r²SCAN the level lies outside the gap, so one of the two charges would give up its carrier to a band."]}, "run_times": ["HSE06 relaxation and search for lower electronic states in our DFT code, 3 runs (145 atoms): 34 to 56 s each on one H100.", "HSE06 in our DFT code: both charges' relaxations, the points of both curves, and the searches for lower electronic states (145 atoms): 265 s on one H100.", "HSE06 relaxation of the perfect supercell, and band edges in the primitive cell, in our DFT code (144 atoms): 19 s on one H200.", "HSE06 electron–phonon couplings with the band edges in our DFT code (145 atoms): 109 s on one H100.", "DD-r²SCAN in our DFT code: both charges' relaxations, the points of both curves, and the searches for lower electronic states (145 atoms): 287 s on one H100.", "DD-r²SCAN relaxation of the perfect supercell, and band edges in the primitive cell, in our DFT code (144 atoms): 17 s on one H200.", "HISS in our DFT code: both charges' relaxations, the points of both curves, and the searches for lower electronic states (145 atoms): 291 s on one H100.", "HISS relaxation of the perfect supercell, and band edges in the primitive cell, in our DFT code (144 atoms): 49 s on one H200.", "r²SCAN in our DFT code: both charges' relaxations, the points of both curves, and the searches for lower electronic states (145 atoms): 1,336 s on 32 vCPUs (AMD EPYC 9755).", "r²SCAN relaxation of the perfect supercell, and band edges in the primitive cell, in our DFT code (144 atoms): 20 s on 32 vCPUs (AMD EPYC)."]}